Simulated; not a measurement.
{"formula": "Co4NiPt3", "space_group": "Immm", "property": "relaxed structure and formation energy", "method": {"name": "r²SCAN", "program": "dft", "known_error": "On magnetic metals in our tests, it missed measured formation enthalpies by 0.08 eV per atom and volumes by 2% on average. Its competing phases and elements may have used any of our builds. Put on one zero, their energies agreed within 0.13 meV per atom in nine of ten, but about one magnetic run in fifty ended in another state."}, "notes": ["A learned potential took the relaxation's first steps, and DFT finished it. No distortion of lower symmetry was looked for, except any that an order of spins or orbitals brings, so the crystal may be unstable against one.", "The values with spin–orbit coupling rest on a further run, with no atom moved and the spins started along c. All the others leave it out.", "The hull is built from a list of measured and predicted phases of these elements, in the same method. Most of those were relaxed by a learned potential and then loosely by DFT, which in a few left the potential's cell as it was.", "In our tests the cohesive energies of 22 transition metals missed by 0.4 eV per atom on average, and a compound carries its elements' errors in proportion.", "The states at the Fermi level are averaged over about 0.1 eV.", "A label such as Co1 counts that element's sites, in the structure's order.", "The formation energy is relative to ferromagnetic fcc Co (lower in r²SCAN than its usual form), ferromagnetic fcc Ni and fcc Pt.", "Our list of phases has no other structure of this formula, so none was compared.", "r²SCAN puts the magnetic metals Cr, Fe and Co too low in energy beside many of their compounds, so one that has been made can seem unstable, most of all where that element is among its competing phases. In our tests, the formation energies of CoSb, Co₂P, Zr₂Co, HfCo₂, FeGe, FeSi and Cr₃Si lay about 0.1 to 0.2 eV per atom above measured ones, but those of Pt's alloys with Cr or Fe (CrPt₃, FePt, FePt₃ and Fe₃Pt) lay about as far below.", "r²SCAN can give a metal moments that are too large, or that the real one lacks, and can choose the wrong order."], "structure": {"cell": {"a": 3.647, "b": 3.788, "c": 14.681}, "sites": [["Co", "4i", 0, 0, 0.2505], ["Co", "4j", 0.5, 0, 0.3644], ["Ni", "2a", 0, 0, 0], ["Pt", "2c", 0.5, 0.5, 0], ["Pt", "4j", 0.5, 0, 0.1287]], "relaxed_in": "r²SCAN", "before_relaxation": {"source": "a calculated one from the Alexandria database", "space_group": "Immm", "cell": {"a": 3.661, "b": 3.792, "c": 14.899}, "sites": [["Co", "4i", 0, 0, 0.2507], ["Co", "4j", 0.5, 0, 0.3667], ["Ni", "2a", 0, 0, 0], ["Pt", "2c", 0.5, 0.5, 0], ["Pt", "4j", 0.5, 0, 0.1298]]}}, "values": {"formation_energy_eV_per_atom": -0.109, "energy_above_hull_meV_per_atom": 20, "cohesive_energy_eV_per_atom": 5.18, "band_gap_eV": 0.0, "states_at_fermi_level_per_eV_per_atom": 0.77, "unenhanced_sommerfeld_coefficient_mJ_per_K2_per_mol_of_atoms": 1.83, "density_g_per_cm3": 14.4, "volume_Å3_per_atom": 12.68, "magnetic_order": "ferromagnetic", "kind_of_order_is_decided_in_this_method": true, "net_moment_μB_per_formula_unit": 9.71, "formation_energy_with_spin_orbit_eV_per_atom": -0.101, "band_gap_with_spin_orbit_eV": 0.0, "states_at_fermi_level_with_spin_orbit_per_eV_per_atom": 0.75, "dimensions_of_bonding": 3, "is_polar": false, "nearest_neighbours_Å": {"Co–Co": 2.47, "Co–Pt": 2.55, "Ni–Pt": 2.63}, "neighbours": {"Co1": "8 Co (2 at 2.47, 2 at 2.54 and 4 at 2.63 Å) and 4 Pt (2 at 2.55 and 2 at 2.59 Å) [cuboctahedron]", "Co2": "4 Co (2 at 2.47 and 2 at 2.54 Å), 6 Pt (4 at 2.63 and 2 at 2.70 Å) and 2 Ni at 2.75 Å [cuboctahedron]", "Ni": "8 Pt at 2.63 Å and 4 Co at 2.75 Å [cuboctahedron]", "Pt1": "4 Ni at 2.63 Å, 4 Pt at 2.68 Å and 4 Co at 2.70 Å [cuboctahedron]", "Pt2": "8 Co (2 at 2.55, 2 at 2.59 and 4 at 2.63 Å), 2 Ni at 2.63 Å and 2 Pt at 2.68 Å [cuboctahedron]"}, "shortest_distances_of_other_pairs_Å": {"Ni–Ni": 3.65}, "lowest_mixture_of_other_formulas": [{"formula": "Co3NiPt4", "space_group": "I4/mmm", "share_of_atoms": 0.5, "formation_energy_eV_per_atom": -0.14, "structure_is_from": "Alexandria"}, {"formula": "Co3Pt", "space_group": "P6_3/mmc", "share_of_atoms": 0.25, "formation_energy_eV_per_atom": -0.117, "structure_is_from": "the Materials Project"}, {"formula": "Co2NiPt", "space_group": "Cmcm", "share_of_atoms": 0.25, "formation_energy_eV_per_atom": -0.117, "structure_is_from": "our own calculations"}], "energy_above_that_mixture_meV_per_atom": 20}, "run_times": {"relaxation_and_ground_state": ["The learned potential PET-OMat, first guess at the structure, which DFT may not use (8 atoms): 16 s on 4 vCPUs (AMD EPYC).", "r²SCAN single point, 10 runs (8 atoms): from 15 s (512 k-points, light settings) to 67 s (512 k-points, spin-polarised, light settings) on 4 vCPUs (AMD EPYC), summing to 5.0 min.", "r²SCAN single point, 16 runs (spin-polarised): from 15 s to 80 s (both of those: 16 atoms, 256 k-points, light settings) on 16 vCPUs (AMD EPYC), summing to 9.5 min.", "r²SCAN relaxation, 8 runs (spin-polarised): from 16 s (8 atoms, 384 k-points, 6 steps) to 75 s (16 atoms, 200 k-points, 8 steps) on 16 vCPUs (AMD EPYC), summing to 5.4 min.", "r²SCAN single point, 3 runs (16 atoms, 256 k-points, spin-polarised, light settings): 99 s to 4.2 min each on 16 vCPUs (AMD EPYC), summing to 9.1 min.", "r²SCAN single point with band energies (8 atoms, 1,125 k-points, bands at 327 k-points, spin-polarised): 27 s on 16 vCPUs (AMD EPYC).", "r²SCAN single point with density of states (8 atoms, 243 k-points, 1,944-point k-mesh for the density of states, spin-polarised): 20 s on 16 vCPUs (AMD EPYC).", "r²SCAN+SOC single point with density of states (8 atoms, 243 k-points, 1,944-point k-mesh for the density of states): 50 s on 16 vCPUs (AMD EPYC).", "Together these used 7.2 vCPU-hours."]}}